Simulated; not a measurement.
{"material": "amorphous Hf₀.₇Si₀.₃O₁.₇₁N₀.₁₉ on 4H-SiC", "family": "amorphous insulators on GaN and silicon carbide", "design": {"channel": "4H-SiC", "host": "Hf", "guest": "Si", "share": 0.3, "nitrogen": 0.1}, "what": "one cell of amorphous Hf₀.₇Si₀.₃O₁.₇₁N₀.₁₉", "formula": "Hf25N6O63Si11", "method": "Quenched from the melt with the learned potential PET-MAD, which also gave the vibrations, and relaxed with its cell in r²SCAN (our DFT code). The gap with vibrations is from one snapshot, so its difference from the gap at rest is noisy. A gap is at Γ. It passes over one filled level for every 20 anions, and up to as many empty ones that are spread over fewer than ten atoms. The optical permittivity is from r²SCAN in VASP.", "check_against_measurements": {"summary": "Barriers for holes were compared with 18 photoemission values from three groups, mostly of simple oxides on GaN. A change of insulator within one group's values was 0.63 eV off, against 1.03 eV for predicting no change, but among the metal oxides alone it was hardly better than predicting no change. Barriers for electrons failed the same check (1.6 eV off, no better than no change), and oxynitrides, the interface's own dipole and the other properties are unchecked.", "properties": {"barrier for holes": {"bar": "missed, with an error in a change of 0.63 eV, where 0.5 was allowed and predicting no change gives 1.03", "least_change_taken_as_resolved": "0.65 eV"}}, "failed": {"barrier for electrons": "an error in a change of 1.63 eV, against a bar of 0.50 and 1.60 for predicting no change"}}, "known_limit": "Against 12 measured cases on GaN and SiC, ten of this method's conduction edges were within about 0.8 eV, as often high as low. MgO's was about 3 eV too low, and that of an oxide of Al and Ti 1.5 eV too high. So a change in the barrier for electrons between insulators was no better than predicting none.", "caveats": ["By our own rule, a cell is partly crystallised if its cations' strongest Bragg peak is over half a perfect crystal's. Glassy ones have 0.15 to 0.4 of it, and some lie between.", "The hybrid's gaps of these glasses can miss those of real films by about 2 eV either way. Silica's is 9.9 eV against a measured 8.9 (Afanas'ev and Stesmans, 2000), and MgO's barriers on GaN are 2.3 eV for holes and 0.1 for electrons, against a measured 1.2 and 2.8 (Supardan and colleagues, 2019)."], "quench_ps": 13.8, "partly_crystallised": false, "density_g_cm3": 6.669, "optical_permittivity_zz": 3.478, "gap_ev": {"r2scan": 4.462, "hse06": 5.501, "dielectric_dependent_pbe0": 6.61, "dielectric_dependent_pbe0_with_vibrations": 6.331}, "cations": {"Hf": {"anions_around": 6.16, "median_bond_angstrom": 2.107}, "Si": {"anions_around": 4.0, "median_bond_angstrom": 1.642}}, "largest_force_left_ev_angstrom": 0.046, "structure_from_learned_potential": {"lattice_angstrom": [[11.368, 0.0, 0.0], [0.0, 11.368, 0.0], [0.0, 0.0, 11.368]], "sites_fractional": [["Hf", 0.0566, 0.8237, 0.0457], ["O", 0.2087, 0.1376, 0.5274], ["O", 0.3645, 0.9158, 0.9237], ["Hf", 0.362, 0.0731, 0.455], ["O", 0.5002, 0.5287, 0.0094], ["O", 0.0863, 0.4215, 0.1774], ["O", 0.9975, 0.0798, 0.571], ["Si", 0.9381, 0.2354, 0.8819], ["O", 0.4359, 0.1295, 0.3058], ["O", 0.2752, 0.5595, 0.147], ["O", 0.5778, 0.2864, 0.9128], ["O", 0.2173, 0.4623, 0.3775], ["O", 0.7471, 0.1661, 0.1964], ["O", 0.8583, 0.3161, 0.5029], ["Si", 0.3842, 0.1018, 0.1781], ["Hf", 0.4732, 0.7867, 0.5296], ["Si", 0.8152, 0.695, 0.859], ["O", 0.8785, 0.5762, 0.8048], ["Hf", 0.2123, 0.3789, 0.8355], ["Hf", 0.7903, 0.2092, 0.3709], ["O", 0.1099, 0.516, 0.8412], ["Hf", 0.6558, 0.1876, 0.0448], ["Hf", 0.2921, 0.8441, 0.7814], ["O", 0.3478, 0.8935, 0.4377], ["O", 0.5867, 0.8896, 0.4524], ["O", 0.7007, 0.5139, 0.2576], ["O", 0.8719, 0.3087, 0.7828], ["Hf", 0.5007, 0.4433, 0.8614], ["N", 0.2683, 0.5127, 0.5793], ["O", 0.9821, 0.6755, 0.6137], ["O", 0.7285, 0.7057, 0.9687], ["O", 0.2749, 0.183, 0.1374], ["Hf", 0.8913, 0.8004, 0.2991], ["Hf", 0.4192, 0.1864, 0.8918], ["O", 0.988, 0.6958, 0.1836], ["Si", 0.4595, 0.2946, 0.5961], ["O", 0.6165, 0.5157, 0.7551], ["N", 0.7679, 0.5187, 0.5649], ["O", 0.0648, 0.298, 0.931], ["Si", 0.0248, 0.3147, 0.2426], ["Hf", 0.179, 0.3307, 0.5101], ["O", 0.9168, 0.0831, 0.3075], ["Hf", 0.8886, 0.0756, 0.1266], ["Hf", 0.0463, 0.6646, 0.7945], ["Si", 0.529, 0.0368, 0.673], ["Si", 0.6108, 0.4035, 0.2569], ["O", 0.8127, 0.8703, 0.4955], ["Hf", 0.39, 0.4936, 0.4357], ["N", 0.4866, 0.1463, 0.5777], ["O", 0.4179, 0.3072, 0.7373], ["Si", 0.6983, 0.9567, 0.5092], ["Hf", 0.3916, 0.4455, 0.1082], ["Hf", 0.0606, 0.0699, 0.4102], ["Hf", 0.1121, 0.5964, 0.5097], ["O", 0.1638, 0.2833, 0.6912], ["O", 0.5878, 0.3274, 0.1381], ["O", 0.6589, 0.9817, 0.6457], ["O", 0.0744, 0.0042, 0.0426], ["O", 0.1882, 0.951, 0.706], ["O", 0.6632, 0.3294, 0.3661], ["O", 0.7297, 0.8194, 0.2428], ["O", 0.0838, 0.2585, 0.3668], ["O", 0.9405, 0.7566, 0.9132], ["N", 0.4803, 0.0957, 0.0541], ["O", 0.0245, 0.2043, 0.1479], ["O", 0.9983, 0.1155, 0.832], ["O", 0.4224, 0.6601, 0.4254], ["O", 0.047, 0.8931, 0.3564], ["Si", 0.6232, 0.5271, 0.612], ["O", 0.046, 0.4403, 0.581], ["O", 0.1581, 0.7792, 0.8945], ["O", 0.1881, 0.7855, 0.1533], ["O", 0.2166, 0.0384, 0.3294], ["O", 0.8454, 0.2053, 0.9879], ["O", 0.8334, 0.6687, 0.3993], ["O", 0.6129, 0.6706, 0.5765], ["O", 0.2463, 0.1431, 0.8669], ["O", 0.7774, 0.7681, 0.7432], ["O", 0.5229, 0.077, 0.8073], ["O", 0.9029, 0.8951, 0.1275], ["O", 0.1934, 0.6931, 0.6888], ["O", 0.0036, 0.5363, 0.3756], ["O", 0.177, 0.6989, 0.3789], ["Hf", 0.7101, 0.8441, 0.0763], ["Hf", 0.8259, 0.4885, 0.3813], ["O", 0.34, 0.5225, 0.8044], ["O", 0.7172, 0.0811, 0.4501], ["O", 0.3525, 0.9576, 0.1614], ["N", 0.5233, 0.4294, 0.5565], ["Hf", 0.8042, 0.7094, 0.5792], ["O", 0.4708, 0.4424, 0.2782], ["Hf", 0.1499, 0.159, 0.0185], ["Hf", 0.8873, 0.4113, 0.6461], ["Si", 0.308, 0.6, 0.6888], ["Hf", 0.2215, 0.861, 0.3069], ["N", 0.3408, 0.3472, 0.9621], ["O", 0.431, 0.9288, 0.6563], ["O", 0.4009, 0.711, 0.6888], ["O", 0.5388, 0.8502, 0.0644], ["Hf", 0.1139, 0.1053, 0.6967], ["O", 0.3552, 0.3038, 0.4915], ["O", 0.8899, 0.3458, 0.2767], ["Si", 0.4385, 0.9428, 0.041], ["Hf", 0.127, 0.5833, 0.2375], ["O", 0.7323, 0.0157, 0.0335]]}, "structure_after_r2scan": {"lattice_angstrom": [[11.479, -0.187, -0.007], [-0.187, 11.282, -0.17], [-0.007, -0.17, 11.278]], "sites_fractional": [["Hf", 0.0529, 0.8189, 0.0456], ["O", 0.2025, 0.1377, 0.5262], ["O", 0.3608, 0.9249, 0.9228], ["Hf", 0.3571, 0.0847, 0.4521], ["O", 0.5057, 0.5388, 0.0151], ["O", 0.0896, 0.4203, 0.1765], ["O", 0.9948, 0.0741, 0.5696], ["Si", 0.94, 0.2349, 0.8795], ["O", 0.4277, 0.1444, 0.3026], ["O", 0.2798, 0.5684, 0.1569], ["O", 0.574, 0.2921, 0.9152], ["O", 0.2177, 0.4613, 0.3796], ["O", 0.7469, 0.1633, 0.1924], ["O", 0.8581, 0.3224, 0.4999], ["Si", 0.3842, 0.1005, 0.1743], ["Hf", 0.4741, 0.7904, 0.5304], ["Si", 0.8164, 0.6781, 0.8606], ["O", 0.8789, 0.5602, 0.7996], ["Hf", 0.2167, 0.3799, 0.8374], ["Hf", 0.7889, 0.2092, 0.3687], ["O", 0.1152, 0.5165, 0.8414], ["Hf", 0.6593, 0.1869, 0.0384], ["Hf", 0.2917, 0.8476, 0.7771], ["O", 0.3505, 0.9025, 0.4373], ["O", 0.5881, 0.8905, 0.4505], ["O", 0.7066, 0.5137, 0.2609], ["O", 0.8787, 0.2988, 0.7735], ["Hf", 0.5034, 0.4483, 0.8652], ["N", 0.2675, 0.5076, 0.5827], ["O", 0.9841, 0.6775, 0.6151], ["O", 0.7291, 0.6896, 0.9695], ["O", 0.2767, 0.1677, 0.1162], ["Hf", 0.8884, 0.7988, 0.2946], ["Hf", 0.4138, 0.1886, 0.9034], ["O", 0.9838, 0.6912, 0.1837], ["Si", 0.4566, 0.2982, 0.5998], ["O", 0.619, 0.523, 0.7577], ["N", 0.7666, 0.5217, 0.5659], ["O", 0.0643, 0.3019, 0.9318], ["Si", 0.0258, 0.3132, 0.2411], ["Hf", 0.1768, 0.3336, 0.5136], ["O", 0.9119, 0.078, 0.3055], ["Hf", 0.8836, 0.0704, 0.1233], ["Hf", 0.0489, 0.6602, 0.7937], ["Si", 0.5263, 0.0429, 0.6764], ["Si", 0.615, 0.4018, 0.2579], ["O", 0.8093, 0.8757, 0.5016], ["Hf", 0.389, 0.4915, 0.4351], ["N", 0.4844, 0.1492, 0.58], ["O", 0.4123, 0.312, 0.741], ["Si", 0.6973, 0.9604, 0.5136], ["Hf", 0.3945, 0.4588, 0.1128], ["Hf", 0.0571, 0.0682, 0.4071], ["Hf", 0.1155, 0.5989, 0.5129], ["O", 0.1574, 0.2853, 0.6914], ["O", 0.5984, 0.3254, 0.1362], ["O", 0.6539, 0.9866, 0.6501], ["O", 0.0686, 0.9971, 0.0386], ["O", 0.1894, 0.951, 0.7013], ["O", 0.6642, 0.328, 0.3666], ["O", 0.7259, 0.8114, 0.2397], ["O", 0.082, 0.2579, 0.3652], ["O", 0.9412, 0.7376, 0.9193], ["N", 0.4859, 0.0936, 0.0567], ["O", 0.0242, 0.1997, 0.1448], ["O", 0.0038, 0.1122, 0.8382], ["O", 0.4175, 0.66, 0.4274], ["O", 0.0461, 0.8908, 0.3536], ["Si", 0.6241, 0.5334, 0.6132], ["O", 0.0446, 0.4443, 0.5842], ["O", 0.1539, 0.7841, 0.8918], ["O", 0.1828, 0.7816, 0.1537], ["O", 0.2143, 0.0401, 0.3247], ["O", 0.8449, 0.2033, 0.9828], ["O", 0.841, 0.67, 0.4009], ["O", 0.6145, 0.6764, 0.5763], ["O", 0.2428, 0.1527, 0.8586], ["O", 0.786, 0.7586, 0.75], ["O", 0.5213, 0.0875, 0.8116], ["O", 0.8973, 0.8883, 0.1226], ["O", 0.1965, 0.6904, 0.6888], ["O", 0.0077, 0.537, 0.3763], ["O", 0.1793, 0.702, 0.382], ["Hf", 0.7059, 0.8349, 0.0729], ["Hf", 0.8302, 0.4869, 0.3831], ["O", 0.3438, 0.5284, 0.8098], ["O", 0.7188, 0.0854, 0.4571], ["O", 0.3599, 0.9521, 0.1644], ["N", 0.5197, 0.434, 0.5585], ["Hf", 0.8073, 0.7143, 0.5791], ["O", 0.4772, 0.4406, 0.279], ["Hf", 0.1403, 0.1527, 0.008], ["Hf", 0.8871, 0.4184, 0.651], ["Si", 0.3108, 0.5987, 0.6923], ["Hf", 0.2235, 0.8623, 0.3071], ["N", 0.3441, 0.3548, 0.9671], ["O", 0.43, 0.9299, 0.662], ["O", 0.4022, 0.7131, 0.6889], ["O", 0.536, 0.8435, 0.052], ["Hf", 0.1135, 0.1035, 0.6938], ["O", 0.3519, 0.3002, 0.4943], ["O", 0.8925, 0.3436, 0.2739], ["Si", 0.4414, 0.9403, 0.0395], ["Hf", 0.1252, 0.5869, 0.2368], ["O", 0.7308, 0.0079, 0.0304]]}, "run_times": ["r²SCAN and HSE06 on the channel's crystal in our DFT code (8 atoms): 8 s on 16 vCPUs (Intel Xeon).", "melt, quench and vibrations of the glass with PET-MAD, 6 runs (105 atoms): 1,782 to 2,301 s each on 4 vCPUs (AMD EPYC).", "r²SCAN relaxation of the glass in our DFT code, 6 runs (105 atoms): 285 to 646 s each on 16 vCPUs (Intel Xeon).", "levels of the glass in our DFT code, once with HSE06 and twice with dielectric-dependent PBE0, 6 runs (105 atoms): 601 to 1,326 s each on 16 vCPUs (Intel Xeon).", "melt and quench of the insulator on the channel with PET-MAD, 10 runs (278 atoms): 1,133 to 2,535 s each on 16 vCPUs (AMD EPYC).", "r²SCAN relaxation of the stack in our DFT code, 10 runs (374 atoms): 211 to 961 s each on 16 vCPUs (Intel Xeon)."]}